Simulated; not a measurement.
{"formula": "La2O2Te", "space_group": "I4/mmm", "property": "relaxed structure and formation energy", "method": {"name": "r²SCAN", "program": "dft", "known_error": "On oxides and halides in our tests, it missed measured formation enthalpies by 0.07 eV per atom and volumes by 1% on average. Its competing phases and elements may have used one too. Put on one zero, their energies agreed within 0.13 meV per atom in nine of ten, but about one magnetic run in fifty ended in another state."}, "notes": ["A learned potential took the relaxation's first steps, and DFT finished it. No distortion of lower symmetry was looked for, except any that an order of spins or orbitals brings, so the crystal may be unstable against one.", "The values with spin–orbit coupling rest on a further run, with no atom moved. All the others leave it out.", "The hull is built from a list of measured and predicted phases of these elements, in the same method. Most of those were relaxed by a learned potential and then loosely by DFT, which in a few left the potential's cell as it was.", "The formation energy is relative to double hcp La, O₂ molecules and trigonal Te.", "The gap in r²SCAN is typically 20 to 30% too narrow, by our tests.", "With spin–orbit coupling a gap in r²SCAN is usually too narrow, so it needn't be nearer the real one than the gap without."], "structure": {"cell": {"a": 4.131, "c": 13.159}, "sites": [["La", "4e", 0, 0, 0.3409], ["O", "4d", 0, 0.5, 0.25], ["Te", "2a", 0, 0, 0]], "relaxed_in": "r²SCAN", "before_relaxation": {"source": "a measured one from the Crystallography Open Database", "space_group": "I4/mmm", "cell": {"a": 4.123, "c": 13.096}, "sites": [["La", "4e", 0, 0, 0.3417], ["O", "4d", 0, 0.5, 0.25], ["Te", "2a", 0, 0, 0]]}}, "values": {"formation_energy_eV_per_atom": -3.302, "energy_above_hull_meV_per_atom": 0, "cohesive_energy_eV_per_atom": 6.46, "band_gap_eV": 2.46, "gap_is_direct": false, "least_direct_gap_eV": 2.58, "density_g_per_cm3": 6.47, "volume_Å3_per_atom": 22.46, "magnetic_order": "none", "formation_energy_with_spin_orbit_eV_per_atom": -3.3, "band_gap_with_spin_orbit_eV": 2.27, "least_direct_gap_with_spin_orbit_eV": 2.33, "dimensions_of_bonding": 3, "is_polar": false, "nearest_neighbours_Å": {"La–O": 2.39, "La–Te": 3.59}, "neighbours": {"La": "4 O at 2.39 Å and 4 Te at 3.59 Å [LaO₄Te₄ square antiprism]", "O": "4 La at 2.39 Å", "Te": "8 La at 3.59 Å"}, "shortest_distances_of_other_pairs_Å": {"La–La": 3.78}, "lowest_mixture_of_other_formulas": [{"formula": "La2O3", "space_group": "P-3m1", "share_of_atoms": 0.667, "formation_energy_eV_per_atom": -3.683, "structure_is_from": "the Materials Project"}, {"formula": "La2Te3", "space_group": "Pnma", "share_of_atoms": 0.333, "formation_energy_eV_per_atom": -1.886, "structure_is_by_analogy": true}], "energy_above_that_mixture_meV_per_atom": -219}, "measured": ["Measured at an unlisted temperature: a = 4.123 Å and c = 13.096 Å (Weber and Schleid, Zeitschrift für anorganische und allgemeine Chemie 625, 1833, 1999; COD 1522145). The relaxed volume is 0.9% larger. In the measured cell, the relaxed fractional coordinates put every atom within 0.01 Å of its measured place.", "Measured: volume 22.26 Å³/atom (diffraction)."], "notes_on_the_results": {"notes": ["Through its 4 O and 4 Te, La shares faces with 5 La, edges with 8 La, and corners with 8 La.", "Learned potentials relaxed some other structures of this formula and put them higher, and DFT didn't calculate them. The nearest are in space groups P-3m1 and P6_3/mmc, and are estimated to lie about 110 and 110 meV per atom higher.", "The relaxed crystal is itself among the listed phases, one from the Materials Project, and the Materials Project or the COD lists a sample in its space group.", "No moments survive from a start with parallel spins.", "The band gap is indirect, from a point near k = (0.3, 0, 0) to the zone-boundary point k = (0, 0, 1). The least direct gap lies at Γ. Here k is in the reciprocal axes of the conventional cell."]}, "run_times": {"relaxation_and_ground_state": ["r²SCAN single point, 3 runs (5 atoms): from 3 s (75 k-points) to 14 s (100 k-points, spin-polarised) on 4 vCPUs, summing to 22 s.", "r²SCAN relaxation (5 atoms, 100 k-points, 6 steps): 6 s on 4 vCPUs (AMD EPYC).", "r²SCAN single point with band energies, 3 runs (5 atoms, 100 k-points): from 4 s (bands at 26 k-points) to 7 s (bands at 61 k-points) on 4 vCPUs, summing to 16 s.", "r²SCAN+SOC single point with band energies (5 atoms, 75 k-points, bands at 9 k-points): 5 s on 4 vCPUs (AMD EPYC).", "r²SCAN+SOC single point with band energies (5 atoms, 75 k-points, with a search for the band edges over many further k-points): 10 s on 16 vCPUs (AMD EPYC).", "Together these used 5.9 vCPU-minutes."]}}